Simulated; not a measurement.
{"material": "amorphous SiO₂/largely crystalline HfO₂ with an oxide layer of 50% Al and 50% Ta, at 10.9×10¹⁴ cations/cm²", "family": "thinner and thicker dipole layers between amorphous silica and largely crystalline hafnia", "design": {"dopant": "Ta", "codopant": "Al", "share": 50, "cations": 12}, "added_cations_1e14_per_cm2": {"Al": 5.44, "Ta": 5.44}, "method": "Learned potentials made this structure. NEP89 quenched the two films, and PET-MAD relaxed them, and then, with every mass set to 25 u, melted the middle of the stack at 5000 K, held it at 3200 K for 4.5 ps, cooled it to 1400 K in 9 ps and then to 100 K, and relaxed it. r²SCAN at 500 eV (PAW, Γ point, dipole correction) then relaxed it for up to 12 steps, towards 0.12 eV/Å. Atoms tagged 0 stayed where the potentials put them, and those tagged 2 moved as one body. The undoped stacks' and crystalline oxides' values were calculated beforehand in the DFT code, with the same PAW files. A threshold shift is the vacuum step of a blank, which is the same stack with a layer of HfO₂, less this stack's. The blank's layer has as many cations as this one. What HSE06 adds to the blank is taken from a blank with eight. No cell was tested for whether bonds still join the silica to the hafnia.", "check_against_measurements": "At this dose the method failed its check. With La, Al and Y, mean shifts from the blank were 0.37 V off, where predicting no shift gives 0.29, though the three came out in the measured order. From the stack with no layer, which wasn't the check's zero, they were 0.20 V off. The measured values were interpolated or scaled from other doses, and the other elements and quantities are unchecked at this one. Measured with Al alone, in other stacks: +40 mV for each 10¹⁴/cm² (Suarez-Segovia et al., IEEE Electron Device Letters), and +0.12 V for 0.56 nm of its oxide (Zheng et al., IEEE Transactions on Electron Devices, 2022). Measured with Ta alone, in other stacks: about +0.1 V from a cap of unknown dose (Sato et al., VLSI Symposium 2008).", "limits": "There is no silicon channel, gate metal or fixed charge, and the layer was put at the interface by hand. The potentials have no explicit long-range electrostatics. PET-MAD's energies favour large dipoles more than r²SCAN's do, so it probably exaggerates differences between layers. The slab's free faces can set its gap. The melt's height is fixed by an assumed volume for each oxide, which the added thickness mostly repeats.", "note": "This is one small glass. Its step scatters from glass to glass by 0.6 to 1.2 V, depending on the layer, so only the mean of many is a prediction. A state's shares are as the DFT code divides it among the atoms, and another division would give other shares.", "zero_of_the_shifts": "The blank only adds HfO₂ to HfO₂, which should shift nothing, yet its vacuum step lies 0.41 ± 0.05 V from that of the stack with no layer, for an unknown cause. So the zero of these shifts is unsure by about that much, and those from the blank were mostly more negative than the measured ones.", "threshold_shift_of_all_cells_V": {"mean": 0.024, "standard_error": 0.073, "cells": 128, "mean_from_the_stack_with_no_layer": 0.434}, "r2SCAN": {"vacuum_step_hafnia_less_silica_eV": -2.153, "slab_gap_eV": 3.533, "highest_filled_state_shares": {"O": 0.95, "Si": 0.02, "Hf": 0.0, "Ta": 0.0, "Al": 0.03}, "lowest_empty_state_shares": {"O": 0.36, "Si": 0.0, "Hf": 0.18, "Ta": 0.45, "Al": 0.01}, "threshold_shift_V": 0.603, "largest_force_left_eV_per_angstrom": 0.435, "dopants": {"Al": {"effective_coordination_number": 4.19, "oxygen_bond_angstrom": 1.789, "share_of_its_oxygens_on_Si": 0.27, "share_of_its_oxygens_on_Hf": 0.32}, "Ta": {"effective_coordination_number": 4.57, "oxygen_bond_angstrom": 1.902, "share_of_its_oxygens_on_Si": 0.12, "share_of_its_oxygens_on_Hf": 0.44}}, "Si_O_Si_bridges": 44, "oxygens_on_one_Si": 8, "O_O_bonds": 0}, "structure_from_the_learned_potentials": {"cell_angstrom": [10.5, 10.5, 31.0], "elements": "O Si O Si O O O Si O O Si Si O O Si Si O Si O Si O O O O O O Si O O Si Si O Si O O O O O O O O O Si O Si Si Si Si O O O O O O O O Si Si O O O O Si Si O O Si O O O O Si O O Hf O Hf O O O O O O O Hf Hf O Hf O O O O O O O O O O O Hf O Hf O O O Hf Hf O Hf O Hf O O O O Hf O O O O O Hf Hf Hf O Hf O Hf O O O O O Hf Hf O Hf Hf Hf O Hf O Hf O O O O O O Ta O Ta Ta O O O Ta O O Al Al O O Al O O O O O O O Ta O Al Al Ta O O O Al", "tags": "100110101110011100010110001110011100100000011001011110001000101100111110121121111111111222122111222222212111222122212121222111112221211222211122111111111111111111111111111111111111", "positions_angstrom": [[4.455, 0.904, 12.065], [8.084, 5.656, 6.878], [2.458, 1.23, 8.074], [10.001, 2.5, 14.431], [4.067, 6.042, 10.158], [4.621, 7.228, 5.783], [2.525, 2.912, 10.088], [8.967, 0.831, 7.462], [4.454, 9.197, 13.222], [5.461, 8.216, 10.856], [2.857, 3.426, 11.55], [7.81, 8.662, 7.079], [7.625, 8.585, 8.713], [8.421, 7.206, 10.839], [3.047, 6.279, 11.398], [6.473, 9.093, 9.874], [8.011, 5.58, 8.506], [2.859, 3.557, 6.045], [8.404, 7.239, 6.551], [5.146, 7.939, 12.482], [5.014, 1.647, 7.521], [7.751, 4.794, 13.004], [9.834, 3.24, 12.918], [6.356, 9.006, 6.447], [0.539, 3.223, 8.243], [4.599, 8.04, 8.246], [5.39, 2.118, 11.601], [9.178, 4.758, 10.781], [3.168, 0.66, 14.573], [5.016, 5.669, 6.197], [3.93, 6.607, 8.673], [7.445, 9.665, 11.042], [1.234, 7.409, 9.486], [2.3, 4.902, 11.734], [9.648, 1.973, 6.514], [4.716, 5.544, 7.775], [0.667, 1.009, 10.797], [10.43, 6.488, 9.23], [6.643, 5.344, 6.113], [5.637, 10.237, 9.036], [2.336, 6.854, 8.43], [2.965, 3.714, 7.656], [6.07, 1.26, 8.668], [8.719, 8.619, 13.216], [3.584, 0.021, 13.143], [10.417, 3.417, 6.724], [4.815, 8.59, 6.717], [1.202, 1.081, 12.319], [9.85, 0.458, 8.757], [9.932, 9.382, 11.132], [6.35, 7.461, 13.376], [2.094, 2.431, 12.547], [1.863, 7.279, 10.977], [3.967, 4.629, 5.45], [7.546, 1.38, 8.02], [0.984, 8.976, 9.322], [8.608, 8.658, 11.644], [3.644, 0.997, 6.932], [3.87, 9.921, 6.502], [9.304, 4.615, 6.493], [4.46, 3.446, 11.728], [1.226, 3.705, 5.741], [8.959, 6.056, 9.8], [9.317, 4.698, 12.387], [8.76, 9.914, 6.674], [3.258, 1.998, 5.685], [0.121, 10.207, 9.952], [2.134, 10.264, 12.441], [5.969, 2.064, 10.086], [3.972, 6.79, 12.596], [0.303, 1.159, 13.722], [2.073, 2.758, 8.609], [8.379, 2.444, 14.923], [3.334, 9.15, 23.728], [8.404, 3.994, 19.481], [8.495, 7.662, 22.023], [1.582, 8.036, 24.014], [3.829, 7.213, 19.717], [1.711, 2.552, 21.707], [1.185, 5.362, 21.04], [9.164, 2.632, 17.771], [6.965, 8.052, 19.994], [5.076, 2.524, 21.857], [8.606, 5.074, 17.766], [3.361, 1.055, 21.429], [3.316, 6.188, 21.371], [5.388, 0.055, 21.426], [10.332, 0.123, 25.116], [8.581, 4.22, 25.542], [5.08, 4.22, 25.55], [10.14, 8.167, 20.071], [8.584, 1.414, 25.491], [1.584, 9.474, 25.54], [5.1, 7.708, 21.935], [0.551, 6.637, 15.933], [1.312, 0.092, 21.557], [10.331, 9.15, 23.727], [8.58, 9.472, 25.542], [5.081, 6.663, 25.493], [3.333, 5.37, 25.119], [10.329, 1.373, 23.532], [3.334, 0.119, 25.119], [1.579, 6.664, 25.485], [8.596, 2.516, 21.955], [1.578, 1.416, 25.489], [10.257, 1.386, 21.326], [10.237, 6.706, 21.457], [4.717, 3.745, 18.098], [6.832, 0.121, 25.119], [3.334, 3.9, 23.728], [8.58, 2.785, 24.017], [8.541, 0.179, 20.842], [6.828, 3.901, 23.729], [3.334, 1.373, 23.536], [5.082, 9.471, 25.546], [5.147, 3.811, 20.152], [6.826, 6.624, 23.537], [7.21, 4.411, 15.868], [6.829, 9.152, 23.727], [1.681, 7.795, 21.727], [10.331, 6.622, 23.532], [8.58, 8.036, 24.016], [6.83, 5.369, 25.12], [1.428, 9.136, 20.118], [5.149, 5.27, 21.655], [8.44, 9.265, 19.301], [3.238, 4.434, 20.324], [5.061, 8.909, 20.325], [1.584, 4.222, 25.542], [3.333, 6.624, 23.535], [5.085, 1.414, 25.495], [6.693, 5.107, 19.764], [8.583, 6.661, 25.486], [4.254, 7.434, 17.582], [6.896, 6.453, 21.36], [10.333, 3.898, 23.727], [5.082, 8.033, 24.018], [1.583, 2.784, 24.015], [10.333, 5.37, 25.116], [1.816, 8.337, 18.177], [6.927, 1.376, 21.44], [3.405, 5.975, 16.486], [5.081, 2.783, 24.019], [6.83, 1.375, 23.535], [6.993, 9.614, 15.349], [10.147, 5.854, 13.097], [5.025, 1.205, 16.851], [4.537, 8.738, 16.109], [8.155, 7.039, 15.597], [0.502, 8.246, 16.808], [2.038, 4.994, 14.263], [6.901, 3.593, 14.069], [5.849, 9.976, 16.737], [2.98, 3.105, 16.114], [10.317, 2.975, 19.983], [4.987, 9.215, 18.395], [3.713, 2.239, 17.736], [3.851, 1.877, 19.646], [0.276, 1.775, 15.959], [7.566, 8.163, 14.424], [7.404, 6.028, 16.731], [5.99, 6.659, 17.479], [10.162, 4.044, 15.318], [8.774, 3.755, 16.444], [6.918, 2.579, 19.832], [9.41, 8.664, 17.634], [1.77, 3.116, 18.564], [0.949, 9.537, 15.608], [2.102, 0.929, 17.293], [5.113, 4.174, 14.339], [0.181, 0.395, 19.224], [3.494, 4.637, 15.258], [6.546, 2.286, 12.74], [0.396, 5.532, 14.61], [1.562, 3.77, 20.335], [0.45, 1.868, 18.004], [8.83, 5.349, 20.944], [7.241, 10.238, 18.116], [3.273, 9.864, 20.313], [1.656, 0.633, 15.472]]}, "structure_after_r2SCAN": {"cell_angstrom": [10.5, 10.5, 31.0], "elements": "O Si O Si O O O Si O O Si Si O O Si Si O Si O Si O O O O O O Si O O Si Si O Si O O O O O O O O O Si O Si Si Si Si O O O O O O O O Si Si O O O O Si Si O O Si O O O O Si O O Hf O Hf O O O O O O O Hf Hf O Hf O O O O O O O O O O O Hf O Hf O O O Hf Hf O Hf O Hf O O O O Hf O O O O O Hf Hf Hf O Hf O Hf O O O O O Hf Hf O Hf Hf Hf O Hf O Hf O O O O O O Ta O Ta Ta O O O Ta O O Al Al O O Al O O O O O O O Ta O Al Al Ta O O O Al", "tags": "100110101110011100010110001110011100100000011001011110001000101100111110121121111111111222122111222222212111222122212121222111112221211222211122111111111111111111111111111111111111", "positions_angstrom": [[4.548, 0.799, 11.889], [8.084, 5.656, 6.878], [2.458, 1.23, 8.074], [10.03, 2.349, 14.023], [4.06, 6.012, 10.15], [4.621, 7.228, 5.783], [2.552, 2.896, 10.086], [8.967, 0.831, 7.462], [4.676, 9.142, 13.198], [5.496, 8.132, 10.812], [2.878, 3.37, 11.563], [7.81, 8.662, 7.079], [7.625, 8.585, 8.713], [8.42, 7.184, 10.798], [3.05, 6.244, 11.393], [6.479, 9.08, 9.868], [8.011, 5.58, 8.506], [2.859, 3.557, 6.045], [8.404, 7.239, 6.551], [5.243, 7.838, 12.442], [5.014, 1.647, 7.521], [7.922, 4.694, 13.032], [9.868, 3.079, 12.578], [6.356, 9.006, 6.447], [0.539, 3.223, 8.243], [4.599, 8.04, 8.246], [5.444, 2.084, 11.577], [9.175, 4.738, 10.691], [3.638, 0.696, 14.514], [5.016, 5.669, 6.197], [3.93, 6.607, 8.673], [7.422, 9.62, 11.083], [1.236, 7.406, 9.483], [2.326, 4.854, 11.741], [9.648, 1.973, 6.514], [4.716, 5.544, 7.775], [0.852, 0.89, 10.776], [10.43, 6.488, 9.23], [6.643, 5.344, 6.113], [5.637, 10.237, 9.036], [2.336, 6.854, 8.43], [2.965, 3.714, 7.656], [6.07, 1.26, 8.668], [8.842, 8.4, 13.161], [3.815, -0.035, 13.089], [10.417, 3.417, 6.724], [4.815, 8.59, 6.717], [1.337, 0.935, 12.313], [9.85, 0.458, 8.757], [9.898, 9.422, 11.108], [6.439, 7.293, 13.316], [2.149, 2.335, 12.551], [1.861, 7.246, 10.977], [3.967, 4.629, 5.45], [7.546, 1.38, 8.02], [0.984, 8.976, 9.322], [8.623, 8.613, 11.617], [3.644, 0.997, 6.932], [3.87, 9.921, 6.502], [9.304, 4.615, 6.493], [4.479, 3.377, 11.768], [1.226, 3.705, 5.741], [8.96, 6.058, 9.762], [9.409, 4.619, 12.264], [8.76, 9.914, 6.674], [3.258, 1.998, 5.685], [0.133, 10.198, 9.931], [2.307, 10.173, 12.549], [6.02, 2.096, 10.067], [3.989, 6.763, 12.586], [0.284, 0.996, 13.581], [2.073, 2.758, 8.609], [8.592, 2.147, 14.8], [4.16, 8.836, 23.732], [9.139, 3.772, 19.38], [9.313, 7.394, 22.032], [2.407, 7.722, 24.018], [4.288, 7.171, 19.822], [2.506, 2.26, 21.666], [1.984, 5.099, 21.104], [9.821, 2.456, 17.732], [7.814, 7.831, 19.991], [5.884, 2.259, 21.88], [9.03, 4.771, 17.597], [4.164, 0.824, 21.392], [4.081, 5.91, 21.414], [6.222, -0.201, 21.403], [11.158, -0.191, 25.121], [9.407, 3.906, 25.547], [5.906, 3.906, 25.554], [11.022, 7.926, 20.053], [9.409, 1.1, 25.496], [2.41, 9.16, 25.545], [5.917, 7.445, 21.913], [0.766, 6.379, 15.797], [2.095, -0.237, 21.39], [11.157, 8.836, 23.732], [9.406, 9.158, 25.547], [5.907, 6.349, 25.497], [4.159, 5.056, 25.123], [11.155, 1.059, 23.536], [4.16, -0.195, 25.124], [2.404, 6.35, 25.49], [9.426, 2.218, 21.973], [2.404, 1.102, 25.493], [11.05, 1.086, 21.239], [11.024, 6.459, 21.442], [5.538, 3.56, 18.163], [7.658, -0.193, 25.123], [4.16, 3.586, 23.732], [9.406, 2.471, 24.021], [9.303, -0.105, 20.87], [7.654, 3.587, 23.733], [4.159, 1.059, 23.541], [5.908, 9.157, 25.55], [5.932, 3.571, 20.184], [7.652, 6.31, 23.541], [7.461, 3.959, 15.93], [7.655, 8.838, 23.731], [2.493, 7.497, 21.825], [11.157, 6.308, 23.537], [9.406, 7.722, 24.021], [7.656, 5.055, 25.125], [2.428, 8.661, 20.134], [5.939, 5.038, 21.653], [9.286, 9.084, 19.243], [4.013, 4.204, 20.343], [5.886, 8.668, 20.345], [2.41, 3.908, 25.547], [4.159, 6.309, 23.539], [5.911, 1.1, 25.499], [7.469, 4.894, 19.766], [9.409, 6.347, 25.491], [4.667, 7.323, 17.565], [7.719, 6.214, 21.331], [11.159, 3.584, 23.732], [5.908, 7.719, 24.022], [2.409, 2.47, 24.019], [11.158, 5.056, 25.12], [2.518, 7.992, 18.082], [7.752, 1.129, 21.443], [3.61, 6.127, 16.282], [5.907, 2.469, 24.024], [7.656, 1.061, 23.539], [7.451, 9.324, 15.358], [10.359, 5.644, 13.029], [5.719, 1.052, 16.863], [4.977, 8.73, 16.201], [8.223, 6.616, 15.469], [1.209, 7.943, 16.68], [2.287, 4.676, 14.271], [7.044, 3.488, 14.058], [6.481, 9.791, 16.82], [3.691, 3.127, 16.22], [11.057, 2.772, 19.968], [5.852, 8.806, 18.395], [4.432, 2.141, 17.763], [4.654, 1.707, 19.669], [0.98, 1.404, 16.113], [7.745, 7.84, 14.363], [7.661, 5.626, 16.724], [6.222, 6.216, 17.464], [10.443, 3.641, 15.086], [9.12, 3.344, 16.348], [7.724, 2.358, 19.855], [10.185, 8.442, 17.542], [2.527, 2.917, 18.581], [1.762, 9.263, 15.557], [2.941, 0.718, 17.417], [5.427, 4.416, 14.208], [0.717, 0.225, 19.132], [3.809, 4.655, 15.217], [6.567, 2.194, 12.76], [0.636, 5.236, 14.508], [2.326, 3.526, 20.327], [1.129, 1.678, 17.977], [9.652, 5.156, 20.809], [7.989, 10.022, 18.142], [4.136, 9.705, 20.218], [2.412, 0.387, 15.708]]}, "run_times": ["melt and quench of 2 cells with the learned potential PET-MAD, 64 runs (180 atoms): 3,320 to 6,117 s each on 4 vCPUs (AMD EPYC, Intel Xeon).", "r²SCAN relaxation, 128 runs (180 atoms): 128 to 906 s each on 16 vCPUs (AMD EPYC, Intel Xeon).", "HSE06 single point, 4 runs (180 atoms): 454 to 671 s each on 16 vCPUs (AMD EPYC)."]}